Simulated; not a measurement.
{"formula": "FeRuIr2", "space_group": "P4/mmm", "property": "Bader charges", "method": {"name": "r²SCAN, with Bader's analysis of the density", "program": "our DFT code", "known_error": "In our tests on over 100 crystals, our DFT code's and VASP's mean charges of an element differed by 0.01 e in the median, and by about 0.3 e at most, in perchlorates, where our DFT code's match a calculation with all the electrons."}, "notes": ["A Bader charge is not an oxidation state: in a salt it's usually smaller, and in an alloy it also counts how the atoms share the space.", "Our own script averages the atoms' charges, and gives any maximum of the density on a bond between two like atoms of a non-metal or metalloid to those atoms.", "Electrons between the atoms, as in an electride, count as an atom's unless the density has a maximum there.", "The values leave out spin–orbit coupling.", "The remaining notes are on the crystal's structure and ground state.", "r²SCAN puts the magnetic metals Cr, Fe and Co too low in energy beside many of their compounds, so one that has been made can seem unstable, most of all where that element is among its competing phases.", "r²SCAN can give a metal moments that are too large, or that the real one lacks, and can choose the wrong order."], "values": {"mean_charges_e": {"Fe": 0.7, "Ru": 0.29, "Ir": -0.5}, "mean_basin_volumes_Å3": {"Fe": 9.6, "Ru": 12.7, "Ir": 15.9}}, "structure": {"cell": {"a": 2.71, "c": 7.373}, "sites": [["Fe", "1a", 0, 0, 0], ["Ru", "1b", 0, 0, 0.5], ["Ir", "2h", 0.5, 0.5, 0.2443]], "relaxed_in": "r²SCAN", "starting_structure": "a calculated one from the Alexandria database"}, "ground_state": {"method": "r²SCAN", "program": "our DFT code", "energy_above_hull_meV_per_atom": 47, "magnetic_order": "antiferromagnetic"}, "run_times": {"this_property": ["Our DFT code, r²SCAN single point with Bader charges (8 atoms, 800 k-points, spin-polarised): 38 s on 4 vCPUs (AMD EPYC)."]}}